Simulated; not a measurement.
{"formula": "Ni3Cu2Al", "space_group": "P-3m1", "property": "plasma frequency and Fermi velocity", "method": {"name": "r²SCAN", "program": "The DFT code and BoltzTraP2 26.3.1", "known_error": "In our tests on 28 metals, its plasma frequencies missed the measured ones by 13% in the median and were mostly too high, most of all in the magnets Fe and FeSn, at 1.7 and 2.6 times the measured."}, "notes": ["BoltzTraP2 interpolated the bands from 394 irreducible k-points. The sums over the Fermi surface are at 300 K, without spin–orbit coupling. The plasma frequency is Drude's, unscreened. All electrons are taken to have one mean free path λ, which isn't calculated. Correlations that make electrons heavier are left out.", "These are the figures of the magnetic order that is given, and can change much with that order."], "caution": "The crystal's structure or ground state is in some doubt; see the notes after the results.", "structure": {"cell": {"a": 5.002, "c": 6.169}, "sites": [["Ni", "6i", 0.1649, 0.8351, 0.333], ["Cu", "1a", 0, 0, 0], ["Cu", "3e", 0.5, 0, 0], ["Al", "2d", "1/3", "2/3", 0.6513]], "relaxed_in": "r²SCAN", "starting_structure": "a calculated one from the Alexandria database"}, "values": {"plasma_frequency_eV": 3.75, "rms_fermi_velocity_1e5_m_per_s": 3.16, "resistivity_times_mean_free_path_1e-16_ohm_m2": 13.6, "lowest_plasma_frequency_eV": 3.59, "highest_plasma_frequency_eV": 4.05, "resistivity_times_mean_free_path_along_best_axis_1e-16_ohm_m2": 13.0, "resistivity_times_mean_free_path_along_worst_axis_1e-16_ohm_m2": 14.0, "spin_polarisation_of_current_percent": 32}, "ground_state": {"method": "r²SCAN", "program": "dft", "energy_above_hull_meV_per_atom": 48, "magnetic_order": "ferromagnetic", "kind_of_order_is_decided_in_this_method": false}, "notes_on_the_results": {"notes": ["The plasma frequency is 3.59 eV in the ab plane and 4.05 along c, with a root mean square of 3.75.", "The resistivity times λ is 14.0 × 10⁻¹⁶ Ω m² in the ab plane and 13.0 along c, with a harmonic mean of 13.6.", "The mean plasma frequency is 3.05 eV for the majority spin and 2.18 eV for the minority spin, which add in squares. In these sums the two spins have 0.13 and 0.46 states per eV and atom, with root-mean-square velocities of 5.41 and 2.09 × 10⁵ m/s. With one relaxation time, the current's spin polarisation is 32%, in favour of the majority spin.", "The remaining notes are on the crystal's structure and ground state.", "The magnetic order is undecided, since the lowest states are too close to rank with confidence. DFT often gives a metal weak moments that the real one lacks, so this one's may not be real."]}, "run_times": {"this_property": ["r²SCAN single point with band energies, 5 runs (12 atoms, 800 k-points, spin-polarised): from 10 s (bands at 62 k-points) to 31 s (bands at 320 k-points) on 16 vCPUs (AMD EPYC), summing to 1.7 min.", "BoltzTraP2, band interpolation and Boltzmann transport, 3 runs (12 atoms): from 7 s (17 bands, 62 irreducible k-points) to 13 s (18 bands, 394 irreducible k-points) on 4 vCPUs (AMD EPYC), summing to 29 s.", "Together these used 29 vCPU-minutes."]}}